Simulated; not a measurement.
{"formula": "Cs3Rb3VBr8", "space_group": "R-3m", "property": "effective masses", "method": {"name": "r²SCAN+U+rVV10 without spin–orbit coupling or phonons, as the bare bands' conductivity masses, averaged over each edge's carriers at 300 K", "program": "The DFT code and BoltzTraP2 26.3.1"}, "notes": ["A carrier's mass is the harmonic mean over directions.", "The distance to the next band is the least at one k-point, among the states within 0.1 eV of the edge.", "A density-of-states mass is that of one band with both spins which would hold as many carriers.", "The moments are held in their order, which a real crystal may have lost at 300 K. Another order, even of nearly the same energy, can halve or double a heavy mass.", "These masses can depend strongly on the U, and with the same U two codes differed by a quarter in one of our tests. Real carriers in such a crystal may hop as small polarons, which are left out.", "Coordinates of k are in the reciprocal axes of the conventional cell.", "The remaining notes are on the crystal's structure and ground state.", "In our tests on five chlorides and bromides, the gap in r²SCAN with a U was up to 1.5 eV too narrow.", "r²SCAN+U+rVV10 can choose the wrong magnetic order, or give one to a crystal that really has none."], "caution": "Some of these results are doubtful; see the notes after them.", "structure": {"cell": {"a": 9.583, "c": 24.576}, "sites": [["Cs", "9d", 0.5, 0, 0.5], ["Rb", "9e", 0.5, 0, 0], ["V", "3a", 0, 0, 0], ["Br", "6c", 0, 0, 0.2557], ["Br", "18h", 0.1345, 0.8655, 0.0633]], "relaxed_in": "r²SCAN+U+rVV10 (U = 1 eV on V)", "starting_structure": "a calculated one from the Alexandria database"}, "values": {"electron_mass_mₑ": 0.48, "electron_masses_by_direction_mₑ": {"in the ab plane": 0.48, "along c": 0.49}, "electron_density_of_states_mass_mₑ": 0.3, "effective_density_of_conduction_states_at_300_K_per_cm3": 4.1e+18, "conduction_bottom_at": "Γ", "distance_to_the_next_conduction_band_of_its_spin_eV": 0.47, "distance_to_the_conduction_bottom_of_the_other_spin_eV": 0.1, "hole_mass_mₑ": 18, "hole_masses_by_direction_mₑ": {"in the ab plane": 19, "along c": 16}, "hole_density_of_states_mass_mₑ": 13, "effective_density_of_valence_states_at_300_K_per_cm3": 1.2e+21, "valence_top_at": "zone-boundary point k = (0, 0.5, 1)", "distance_to_the_next_valence_band_of_its_spin_eV": 0.0, "distance_to_the_valence_top_of_the_other_spin_eV": 1.62}, "ground_state": {"method": "r²SCAN+U+rVV10", "program": "dft", "energy_above_hull_meV_per_atom": 72, "magnetic_order": "ferromagnetic", "kind_of_order_is_decided_in_this_method": false}, "notes_on_the_results": {"notes": ["Two bands of one spin meet at the valence top, to within 5 meV.", "A check of the slopes at some points suggests that the interpolation makes the holes about 8% too heavy.", "The remaining notes are on the crystal's structure and ground state.", "The magnetic order is undecided, since the lowest states are too close to rank with confidence. The spins lie 9.6 Å or more apart and hardly couple, so they would be paramagnetic at all but the lowest temperatures."], "on_the_method": {"known_error": "We have no test on magnets or on bands as narrow as its holes', whose masses depend strongly on the functional and the U, and whose real carriers often hop as small polarons."}}, "run_times": {"this_property": ["r²SCAN+U+rVV10 single point with band energies, 5 runs (15 atoms, 4×4×4 k-mesh, spin-polarised): from 24 s (bands at 16 k-points) to 2.4 min (bands at 320 k-points) on 16 vCPUs, summing to 5.8 min.", "BoltzTraP2, band interpolation and Boltzmann transport (15 atoms, 5 bands, 120 irreducible k-points): 3 s on 4 vCPUs (Intel Xeon).", "Together these used 92 vCPU-minutes."]}}